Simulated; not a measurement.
{"formula": "V5Mn4Fe", "space_group": "P4/mmm", "property": "Bader charges", "method": {"name": "r²SCAN, with Bader's analysis of the density", "program": "our DFT code", "known_error": "In our tests on over 100 crystals, our DFT code's and VASP's mean charges of an element differed by 0.01 e in the median, and by about 0.3 e at most, in perchlorates, where our DFT code's match a calculation with all the electrons."}, "notes": ["Sites are numbered by element in the order of the structure's list, and are given only where an element's atoms differ by 0.05 e or more.", "A Bader charge is not an oxidation state: in a salt it's usually smaller, and in an alloy it also counts how the atoms share the space.", "Our own script averages the atoms' charges, and gives any maximum of the density on a bond between two like atoms of a non-metal or metalloid to those atoms.", "Electrons between the atoms, as in an electride, count as an atom's unless the density has a maximum there.", "The remaining notes are on the crystal's structure and ground state.", "r²SCAN puts the magnetic metals Cr, Fe and Co too low in energy beside many of their compounds, so one that has been made can seem unstable, most of all where that element is among its competing phases.", "r²SCAN can give a metal moments that are too large, or that the real one lacks, and can choose the wrong order.", "r²SCAN's large moments on V made several metals' volumes over 5% too large in our tests."], "structure": {"cell": {"a": 2.973, "c": 14.997}, "sites": [["V", "1a", 0, 0, 0], ["V", "2g", 0, 0, 0.2003], ["V", "2g", 0, 0, 0.4017], ["Mn", "2h", 0.5, 0.5, 0.0998], ["Mn", "2h", 0.5, 0.5, 0.2993], ["Fe", "1d", 0.5, 0.5, 0.5]], "relaxed_in": "r²SCAN", "starting_structure": "a calculated one from the Open Quantum Materials Database"}, "values": {"mean_charges_e": {"V": 0.63, "Mn": -0.58, "Fe": -0.79}, "charges_of_unlike_sites_e": {"V1": 0.59, "V2": 0.59, "V3": 0.68}, "mean_basin_volumes_Å3": {"V": 11.5, "Mn": 14.9, "Fe": 15.2}}, "ground_state": {"method": "r²SCAN", "program": "our DFT code", "energy_above_hull_meV_per_atom": 6, "magnetic_order": "ferrimagnetic"}, "run_times": {"this_property": ["Our DFT code, r²SCAN single point with Bader charges (10 atoms, 676 k-points, spin-polarised): 87 s on 4 vCPUs (AMD EPYC)."]}}